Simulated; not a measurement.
{"material": "amorphous SiO₂/largely crystalline HfO₂ with an oxide layer of 75% Ac and 25% Sr", "family": "dipole layers between amorphous silica and largely crystalline hafnia", "design": {"dopant": "Ac", "codopant": "Sr", "share": 25}, "added_cations_1e14_per_cm2": {"Ac": 5.44, "Sr": 1.81}, "method": "Learned potentials made this structure. NEP89 quenched the two films, and PET-MAD relaxed them, and then, with every mass set to 25 u, melted the middle of the stack at 5000 K, held it at 3200 K for 4.5 ps, cooled it to 1400 K in 9 ps and then to 100 K, and relaxed it. r²SCAN at 500 eV (PAW, Γ point, dipole correction) then relaxed it for up to 12 steps, towards 0.12 eV/Å. Atoms tagged 0 stayed where the potentials put them, and those tagged 2 moved as one body. The undoped stacks' and crystalline oxides' values were calculated beforehand in the DFT code, with the same PAW files. A threshold shift is the vacuum step of a blank, which is the same stack with a layer of HfO₂, less this stack's.", "check_against_measurements": "This method missed its check: for six elements, differences between mean shifts were 0.32 V off, where 0.25 was allowed and predicting no change gives 0.44. That supports a large change's direction, and not its size. The other quantities are unchecked. No measured shift was compared for Ac. Measured with Sr alone, in other stacks: the most negative of five caps of unknown dose (Kirsch et al., Applied Physics Letters, 2008), whose shifts were 0.25 to 0.6 V in size (Sivasubramani et al., VLSI Symposium 2007).", "limits": "There is no silicon channel, gate metal or fixed charge, and the layer was put at the interface by hand. The potentials have no explicit long-range electrostatics. PET-MAD's energies favour large dipoles more than r²SCAN's do, so it probably exaggerates differences between layers. The slab's free faces can set its gap. The melt's height is fixed by an assumed volume for each oxide, which the added thickness mostly repeats.", "note": "This is one small glass. Its step scatters from glass to glass by 0.6 to 1.2 V, depending on the layer, so only the mean of many is a prediction. A state's shares are as the DFT code divides it among the atoms, and another division would give other shares.", "zero_of_the_shifts": "The blank only adds HfO₂ to HfO₂, which should shift nothing, yet its vacuum step lies 0.26 ± 0.05 V from that of the stack with no layer, for an unknown cause. So the zero of these shifts is unsure by about that much, and those from the blank were mostly more negative than the measured ones.", "threshold_shift_of_all_cells_V": {"mean": -0.721, "standard_error": 0.079, "cells": 128, "mean_from_the_stack_with_no_layer": -0.456}, "r2SCAN": {"vacuum_step_hafnia_less_silica_eV": -1.297, "slab_gap_eV": 3.47, "highest_filled_state_shares": {"O": 0.94, "Si": 0.0, "Hf": 0.04, "Sr": 0.0, "Ac": 0.01}, "lowest_empty_state_shares": {"O": 0.42, "Si": 0.0, "Hf": 0.58, "Sr": 0.0, "Ac": 0.0}, "threshold_shift_V": 0.001, "largest_force_left_eV_per_angstrom": 0.582, "dopants": {"Ac": {"effective_coordination_number": 5.92, "oxygen_bond_angstrom": 2.547, "share_of_its_oxygens_on_Si": 0.47, "share_of_its_oxygens_on_Hf": 0.66}, "Sr": {"effective_coordination_number": 5.39, "oxygen_bond_angstrom": 2.489, "share_of_its_oxygens_on_Si": 0.91, "share_of_its_oxygens_on_Hf": 0.18}}, "Si_O_Si_bridges": 40, "oxygens_on_one_Si": 16, "O_O_bonds": 0}, "structure_from_the_learned_potentials": {"cell_angstrom": [10.5, 10.5, 29.0], "elements": "O O Si O O O O Si O O O Si O O O Si O Si Si O O O O O O O Si O Si Si O O O Si O O Si O Si O Si O O O O Si O O Si O Si O O O O Si O O Si O O Si Si O O Si Si O Si Si O O O O Hf O O O O O O O O O Hf Hf O Hf Hf O O Hf O Hf O O O Hf O Hf Hf O O O O O O Hf Hf O O O Hf Hf O O Hf O Hf O O Hf O O O Hf O O O O Hf Hf O Hf O O O Hf O O O O Hf Hf O O Sr Ac O Sr O O Ac Ac O O O O Ac Ac O O Ac", "tags": "1000100110000110010010110010011010101111100110011111001110000100111100112212111222122212111221121121212122212211121212112222122111122211211121211111111111111111111", "positions_angstrom": [[6.418, 9.061, 9.752], [10.329, 9.98, 5.28], [3.38, 1.358, 5.984], [6.757, 5.049, 8.177], [0.735, 9.31, 9.764], [6.169, 8.656, 5.48], [4.841, 9.188, 7.662], [3.557, 9.035, 11.491], [6.143, 3.796, 12.867], [3.032, 5.545, 5.055], [8.821, 7.913, 5.356], [7.364, 7.682, 6.024], [7.902, 3.769, 6.208], [8.347, 7.323, 9.966], [3.512, 1.966, 10.481], [0.332, 0.782, 6.099], [10.494, 8.426, 7.389], [4.272, 2.044, 8.987], [10.331, 9.633, 8.478], [9.469, 2.91, 8.204], [9.222, 4.843, 10.298], [4.723, 3.605, 8.804], [5.524, 5.703, 10.5], [5.438, 0.901, 9.089], [10.488, 4.592, 6.5], [1.016, 7.548, 5.09], [10.086, 3.654, 9.539], [3.54, 8.05, 5.718], [9.413, 3.357, 6.644], [5.024, 6.302, 11.987], [3.676, 10.404, 12.367], [0.295, 0.471, 7.702], [0.197, 2.682, 10.634], [10.304, 8.426, 5.758], [3.713, 5.502, 12.432], [1.853, 0.997, 5.663], [0.569, 8.516, 11.186], [6.042, 6.399, 13.255], [4.653, 8.246, 16.423], [8.191, 2.28, 12.342], [4.056, 1.469, 11.997], [9.912, 2.078, 5.776], [6.963, 6.157, 5.72], [6.77, 3.36, 10.348], [0.889, 4.584, 8.988], [3.625, 4.202, 5.821], [1.872, 6.428, 7.221], [2.095, 8.425, 11.759], [7.755, 8.478, 9.051], [3.805, 9.489, 9.961], [5.959, 4.473, 9.493], [9.993, 9.3, 12.071], [3.558, 1.579, 7.59], [3.666, 2.724, 5.132], [5.684, 1.43, 11.905], [5.134, 9.807, 9.102], [4.703, 7.942, 11.832], [4.324, 0.111, 5.516], [2.386, 6.914, 5.737], [5.187, 4.408, 6.189], [7.48, 7.823, 7.623], [9.167, 6.348, 10.949], [4.714, 9.126, 6.061], [2.556, 3.998, 7.045], [8.559, 6.501, 12.4], [0.685, 4.356, 14.855], [6.728, 2.705, 11.864], [3.426, 2.31, 13.23], [6.7, 4.818, 6.566], [1.29, 4.928, 7.457], [0.232, 6.909, 10.947], [8.782, 9.728, 8.938], [6.481, 5.739, 23.88], [1.231, 8.493, 22.12], [6.794, 5.323, 18.075], [1.223, 5.766, 21.928], [0.033, 7.189, 19.866], [0.188, 4.326, 13.328], [5.064, 8.644, 17.973], [4.735, 8.495, 22.108], [4.734, 0.52, 21.923], [6.482, 0.489, 23.876], [8.738, 8.385, 17.999], [2.979, 5.741, 23.874], [9.984, 9.613, 22.417], [8.23, 1.776, 23.513], [7.749, 3.585, 18.075], [8.23, 7.025, 23.51], [1.007, 2.354, 20.197], [3.035, 1.833, 20.065], [2.766, 4.314, 20.273], [4.731, 1.778, 23.507], [4.73, 3.244, 22.118], [4.618, 0.69, 19.83], [2.894, 7.133, 19.178], [9.981, 8.178, 23.945], [4.418, 6.572, 16.408], [8.029, 0.473, 19.697], [6.479, 8.18, 23.932], [4.696, 7.896, 19.733], [4.731, 7.03, 23.502], [6.424, 6.751, 19.577], [6.479, 2.93, 23.941], [8.702, 5.911, 18.58], [1.227, 3.241, 22.117], [9.978, 5.736, 23.88], [8.237, 8.49, 22.12], [1.343, 5.671, 19.765], [9.976, 4.36, 22.41], [9.978, 2.928, 23.938], [6.404, 9.537, 20.254], [10.492, 4.155, 20.206], [8.53, 7.576, 19.772], [2.978, 4.361, 22.41], [9.493, 9.483, 20.266], [2.984, 8.18, 23.931], [3.274, 3.338, 18.297], [9.984, 0.488, 23.889], [9.175, 6.763, 16.725], [5.194, 4.046, 18.329], [2.979, 2.929, 23.937], [2.984, 9.613, 22.406], [8.237, 0.514, 21.932], [4.732, 5.765, 21.925], [1.934, 5.054, 17.89], [1.229, 1.777, 23.509], [2.986, 0.489, 23.874], [6.382, 1.679, 19.836], [5.605, 8.826, 15.288], [1.159, 10.366, 14.219], [6.292, 2.28, 17.535], [6.481, 4.362, 22.412], [8.228, 3.237, 22.117], [1.228, 7.027, 23.509], [9.818, 1.482, 19.638], [9.054, 7.902, 15.053], [8.228, 5.764, 21.928], [2.359, 6.571, 16.64], [4.418, 1.362, 17.899], [3.384, 9.541, 20.198], [1.227, 0.518, 21.928], [0.395, 0.102, 16.922], [6.488, 9.613, 22.406], [10.251, 9.6, 15.318], [0.868, 2.771, 15.26], [6.28, 2.935, 15.73], [1.718, 4.728, 11.486], [10.24, 1.25, 12.597], [1.396, 2.445, 18.255], [8.152, 4.696, 13.882], [3.043, 8.66, 16.354], [3.382, 3.202, 16.328], [1.032, 9.2, 18.833], [2.758, 1.042, 15.496], [7.803, 0.886, 17.744], [0.633, 7.591, 16.88], [8.901, 0.151, 14.476], [1.972, 5.392, 15.066], [4.622, 4.398, 14.591], [9.744, 2.427, 17.168], [9.974, 4.935, 15.854], [7.31, 5.995, 16.299], [7.282, 8.504, 13.535]]}, "structure_after_r2SCAN": {"cell_angstrom": [10.5, 10.5, 29.0], "elements": "O O Si O O O O Si O O O Si O O O Si O Si Si O O O O O O O Si O Si Si O O O Si O O Si O Si O Si O O O O Si O O Si O Si O O O O Si O O Si O O Si Si O O Si Si O Si Si O O O O Hf O O O O O O O O O Hf Hf O Hf Hf O O Hf O Hf O O O Hf O Hf Hf O O O O O O Hf Hf O O O Hf Hf O O Hf O Hf O O Hf O O O Hf O O O O Hf Hf O Hf O O O Hf O O O O Hf Hf O O Sr Ac O Sr O O Ac Ac O O O O Ac Ac O O Ac", "tags": "1000100110000110010010110010011010101111100110011111001110000100111100112212111222122212111221121121212122212211121212112222122111122211211121211111111111111111111", "positions_angstrom": [[6.455, 9.035, 9.753], [10.329, 9.98, 5.28], [3.38, 1.358, 5.984], [6.757, 5.049, 8.177], [0.624, 9.318, 9.858], [6.169, 8.656, 5.48], [4.841, 9.188, 7.662], [3.691, 8.859, 11.443], [6.21, 3.621, 12.658], [3.032, 5.545, 5.055], [8.821, 7.913, 5.356], [7.364, 7.682, 6.024], [7.902, 3.769, 6.208], [8.461, 7.34, 9.891], [3.621, 1.791, 10.427], [0.332, 0.782, 6.099], [10.494, 8.426, 7.389], [4.34, 2.011, 8.947], [10.331, 9.633, 8.478], [9.469, 2.91, 8.204], [9.217, 4.8, 10.286], [4.723, 3.605, 8.804], [5.669, 5.58, 10.508], [5.52, 0.875, 8.972], [10.488, 4.592, 6.5], [1.016, 7.548, 5.09], [10.115, 3.652, 9.516], [3.54, 8.05, 5.718], [9.413, 3.357, 6.644], [5.088, 6.072, 11.981], [3.974, 10.187, 12.343], [0.295, 0.471, 7.702], [0.383, 2.701, 10.509], [10.304, 8.426, 5.758], [3.779, 5.259, 12.352], [1.853, 0.997, 5.663], [0.635, 8.431, 11.251], [6.049, 6.165, 13.282], [4.532, 7.821, 16.408], [8.365, 2.227, 12.187], [4.265, 1.273, 11.879], [9.912, 2.078, 5.776], [6.963, 6.157, 5.72], [6.871, 3.194, 10.173], [0.86, 4.655, 8.967], [3.625, 4.202, 5.821], [1.872, 6.428, 7.221], [2.21, 8.273, 11.652], [7.788, 8.487, 9.033], [3.877, 9.414, 9.942], [6.028, 4.379, 9.472], [10.182, 9.052, 12.376], [3.558, 1.579, 7.59], [3.666, 2.724, 5.132], [5.884, 1.227, 11.716], [5.192, 9.792, 9.086], [4.788, 7.723, 11.786], [4.324, 0.111, 5.516], [2.386, 6.914, 5.737], [5.187, 4.408, 6.189], [7.48, 7.823, 7.623], [9.184, 6.318, 10.898], [4.714, 9.126, 6.061], [2.556, 3.998, 7.045], [8.506, 6.466, 12.311], [0.722, 4.041, 14.624], [6.883, 2.54, 11.697], [3.613, 2.077, 13.094], [6.7, 4.818, 6.566], [1.29, 4.928, 7.457], [0.258, 6.851, 10.931], [8.764, 9.766, 8.864], [6.536, 4.824, 23.525], [1.286, 7.578, 21.764], [6.881, 4.56, 17.69], [1.277, 4.85, 21.573], [0.001, 6.313, 19.692], [0.272, 4.158, 13.063], [4.996, 8.277, 17.945], [4.789, 7.58, 21.753], [4.788, -0.395, 21.568], [6.536, -0.426, 23.52], [8.589, 7.836, 17.929], [3.033, 4.826, 23.519], [10.038, 8.698, 22.062], [8.284, 0.861, 23.157], [7.841, 2.836, 17.565], [8.284, 6.11, 23.155], [1.048, 1.443, 19.797], [3.08, 0.872, 19.711], [2.765, 3.426, 19.942], [4.786, 0.863, 23.151], [4.784, 2.329, 21.762], [4.652, -0.291, 19.372], [2.954, 6.25, 18.82], [10.035, 7.263, 23.589], [4.536, 6.151, 16.375], [8.119, -0.586, 19.151], [6.533, 7.265, 23.576], [4.715, 7.006, 19.514], [4.785, 6.115, 23.146], [6.385, 5.897, 19.24], [6.533, 2.015, 23.586], [8.708, 5.266, 18.229], [1.281, 2.326, 21.762], [10.032, 4.821, 23.525], [8.291, 7.575, 21.764], [1.268, 4.795, 19.436], [10.031, 3.445, 22.055], [10.032, 2.013, 23.582], [6.567, 8.52, 19.974], [10.493, 3.25, 19.875], [8.531, 6.757, 19.616], [3.032, 3.446, 22.055], [9.592, 8.606, 20.026], [3.039, 7.264, 23.576], [3.334, 2.527, 17.99], [10.039, -0.428, 23.534], [9.165, 6.34, 16.491], [5.274, 3.285, 17.98], [3.033, 2.014, 23.582], [3.038, 8.697, 22.051], [8.291, -0.401, 21.577], [4.786, 4.85, 21.569], [1.953, 4.206, 17.619], [1.284, 0.861, 23.154], [3.04, -0.427, 23.518], [6.448, 0.627, 19.384], [5.287, 8.639, 15.258], [1.518, 10.213, 13.834], [6.372, 1.483, 17.205], [6.535, 3.446, 22.056], [8.282, 2.322, 21.762], [1.282, 6.112, 23.153], [9.918, 0.472, 19.183], [9.067, 7.665, 14.952], [8.283, 4.849, 21.573], [2.458, 5.895, 16.655], [4.443, 0.629, 17.54], [3.373, 8.629, 19.954], [1.281, -0.397, 21.573], [0.482, -0.76, 16.469], [6.542, 8.698, 22.051], [10.45, 9.264, 14.622], [0.83, 2.428, 14.826], [6.063, 1.974, 15.36], [1.778, 4.796, 11.363], [10.596, 1.455, 12.603], [1.472, 1.6, 17.901], [8.249, 4.511, 13.625], [2.906, 8.059, 16.389], [3.384, 2.562, 16.031], [1.046, 8.512, 18.502], [3.332, 0.344, 15.112], [7.853, 0.066, 17.279], [0.646, 6.669, 16.963], [9.288, 0.251, 14.469], [2.079, 4.948, 14.915], [4.683, 3.948, 14.491], [9.844, 1.545, 16.642], [9.965, 4.596, 15.531], [7.337, 5.397, 15.954], [7.136, 8.228, 13.566]]}, "run_times": ["melt and quench of 2 cells with the learned potential PET-MAD, 64 runs (163 atoms): 2,123 to 6,211 s each on 4 vCPUs (AMD EPYC, Intel Xeon).", "r²SCAN relaxation, 128 runs (163 atoms): 343 to 2,501 s each on 16 vCPUs (AMD EPYC, Intel Xeon).", "HSE06 single point, 4 runs (163 atoms): 776 to 2,224 s each on 16 vCPUs (AMD EPYC, Intel Xeon)."]}